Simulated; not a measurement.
{"formula": "ScFe4B2", "space_group": "Cmmm", "property": "orbital make-up of the electronic states", "method": {"name": "r²SCAN, with Löwdin's projections of the states", "program": "our DFT code", "known_error": "In our tests on 61 crystals, our DFT code and VASP agreed within 0.05 eV on a centre and 1 point on a share nine times in ten, but another choice of orbitals often changes a share by 10 to 60% of itself, and typically moves a centre by 0.1 eV, or by 0.3 for an early metal's d and 0.7 for a metal's p."}, "notes": ["Our DFT code projects the states on free atoms' orbitals, made orthogonal by Löwdin's method, and our own script averages over energy, so counts and shares are approximate.", "A shell's centre is the mean energy of the middle 80% of its filled states, over all its element's atoms, and its marks are the means around their 10% and 90% points. Its count includes its share of the bonds, so a formally empty shell has one too.", "Energies are from the Fermi level, and states are counted down to −12 eV, or −17 for Sc 3d and B 2p. A shell may have gaps between its marks, so its centre is a mean and needn't be a level. Weight in a distant band can pull a mark far out, and the centre too.", "Densities of states are of both spins, and are converged to about 5%, except beside narrow peaks and in dips. Those at the Fermi level are averaged over about 0.1 eV, so beside a steep edge they take in its tail.", "The rest of the states lies in shells that aren't named, such as most elements' outer s, or in no orbital, as between the atoms. Most metals' empty p shells aren't projected on, so their neighbours' counts and shares take in part of that weight.", "The d shell of Sc is wide enough to take in part of the neighbours' states, so its weight in the filled states and at the Fermi level can be too high.", "The remaining notes are on the crystal's structure and ground state.", "r²SCAN puts the magnetic metals Cr, Fe and Co too low in energy beside many of their compounds, so one that has been made can seem unstable, most of all where that element is among its competing phases.", "r²SCAN can give a metal moments that are too large, or that the real one lacks, and can choose the wrong order."], "values": {"filled_shells": {"Sc 3d": {"electrons_per_atom": 1.9, "centre_eV": -2.72, "lower_mark_eV": -7.3, "upper_mark_eV": -0.4}, "Fe 3d": {"electrons_per_atom": 6.7, "centre_eV": -2.58, "lower_mark_eV": -4.7, "upper_mark_eV": -0.9}, "B 2p": {"electrons_per_atom": 2.7, "centre_eV": -3.63, "lower_mark_eV": -6.9, "upper_mark_eV": -1.1}}, "states_at_the_fermi_level_per_eV_per_atom": 0.5, "mean_states_per_eV_per_atom_in_ranges_from_the_fermi_level": {"−1.5 to 0 eV": 0.73, "−0.3 to 0 eV": 0.54, "0 to 0.3 eV": 0.46, "0 to 1.5 eV": 0.57}, "shares_at_the_fermi_level_percent": {"Fe 3d": 66, "B 2p": 13, "Sc 3d": 12, "the rest": 9}, "states_at_the_fermi_level_per_eV_per_atom_of_its_element": {"Sc 3d": 0.43, "Fe 3d": 0.58, "B 2p": 0.22}}, "structure": {"cell": {"a": 3.617, "b": 13.267, "c": 3.151}, "sites": [["Sc", "2a", 0, 0, 0], ["Fe", "4i", 0, 0.3265, 0], ["Fe", "4j", 0, 0.1735, 0.5], ["B", "4j", 0, 0.4329, 0.5]], "relaxed_in": "r²SCAN", "starting_structure": "a calculated one from the Alexandria database"}, "ground_state": {"method": "r²SCAN", "program": "our DFT code", "energy_above_hull_meV_per_atom": 99, "magnetic_order": "ferromagnetic"}, "notes_on_the_results": {"notes": ["Within 1.5 eV of the Fermi level the density of states, per eV and atom and averaged over about 0.1 eV, is highest (1.32) at the lower end of that range. Within 1.5 eV of the Fermi level it is lowest (0.40) at +0.40 eV."]}, "run_times": {"this_property": ["Our DFT code, r²SCAN single point with density of states (7 atoms, 1,100 k-points, 7,581-point k-mesh for the density of states, spin-polarised): 65 s on 16 vCPUs (AMD EPYC)."]}}